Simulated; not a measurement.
{"formula": "C5H5BF3NO", "space_group": "P-1", "property": "electric field gradients and quadrupole couplings", "method": {"name": "r²SCAN+rVV10", "program": "dft", "known_error": "In our tests on 74 crystals, 83 quadrupole couplings of various elements lay typically 10% from the measured ones, and within 25% four times in five, though small ones can be far off."}, "notes": ["The gradients are for atoms at rest. Vzz is the tensor's principal value of largest size. A coupling is the size of eQVzz/h, for the isotope's tabulated quadrupole moment Q (Stone, IAEA, INDC(NDS)-0833, 2021). A site's number counts its element's sites in the structure's order.", "Our tests had no ²H, and no ¹⁴N in a molecule. Where water or a CH₃, NH₃ or NH₄ group turns, a measured coupling is an average, and can be far smaller.", "The remaining notes are on the crystal's structure and ground state.", "In a crystal of molecules, the gap in r²SCAN+rVV10 was typically 35 to 45% narrower than by G₀W₀ in our tests."], "caution": "Some of these results are doubtful; see the notes after them.", "values": {"sites": {"C1": {"Vzz_1e21_V_per_m2": -1.91, "asymmetry": 0.98}, "C2": {"Vzz_1e21_V_per_m2": 2.97, "asymmetry": 0.28}, "C3": {"Vzz_1e21_V_per_m2": 4.42, "asymmetry": 0.92}, "C4": {"Vzz_1e21_V_per_m2": -3.15, "asymmetry": 0.78}, "C5": {"Vzz_1e21_V_per_m2": 1.89, "asymmetry": 0.42}, "H1": {"Vzz_1e21_V_per_m2": 3.32, "asymmetry": 0.14, "isotope": "2H", "quadrupole_coupling_size_MHz": 0.229, "highest_NQR_line_MHz": 0.18}, "H2": {"Vzz_1e21_V_per_m2": 2.92, "asymmetry": 0.05, "isotope": "2H", "quadrupole_coupling_size_MHz": 0.202, "highest_NQR_line_MHz": 0.154}, "H3": {"Vzz_1e21_V_per_m2": 2.63, "asymmetry": 0.06, "isotope": "2H", "quadrupole_coupling_size_MHz": 0.181, "highest_NQR_line_MHz": 0.139}, "H4": {"Vzz_1e21_V_per_m2": 2.94, "asymmetry": 0.05, "isotope": "2H", "quadrupole_coupling_size_MHz": 0.203, "highest_NQR_line_MHz": 0.155}, "H5": {"Vzz_1e21_V_per_m2": 2.98, "asymmetry": 0.06, "isotope": "2H", "quadrupole_coupling_size_MHz": 0.206, "highest_NQR_line_MHz": 0.158}, "B": {"Vzz_1e21_V_per_m2": 0.38, "asymmetry": 0.25, "Vzz_axis": "towards a neighbouring O", "isotope": "11B", "quadrupole_coupling_size_MHz": 0.372, "highest_NQR_line_MHz": 0.188}, "O": {"Vzz_1e21_V_per_m2": 11.8, "asymmetry": 0.68, "isotope": "17O", "quadrupole_coupling_size_MHz": 7.31, "highest_NQR_line_MHz": 2.04}, "N": {"Vzz_1e21_V_per_m2": -4.33, "asymmetry": 0.41, "isotope": "14N", "quadrupole_coupling_size_MHz": 2.14, "highest_NQR_line_MHz": 1.82}, "F1": {"Vzz_1e21_V_per_m2": 14.3, "asymmetry": 0.01}, "F2": {"Vzz_1e21_V_per_m2": 15.3, "asymmetry": 0.03}, "F3": {"Vzz_1e21_V_per_m2": 14.4, "asymmetry": 0.07}}}, "structure": {"cell": {"a": 4.496, "b": 7.669, "c": 8.907, "alpha": 97.14, "beta": 93.4, "gamma": 95.02}, "sites": [["C", "2i", 0.0142, 0.196, 0.2817], ["C", "2i", 0.1294, 0.7045, 0.6048], ["C", "2i", 0.1942, 0.0617, 0.2985], ["C", "2i", 0.2324, 0.6117, 0.8294], ["C", "2i", 0.2842, 0.5849, 0.6749], ["H", "2i", 0.0227, 0.2141, 0.0449], ["H", "2i", 0.1143, 0.7203, 0.4859], ["H", "2i", 0.2375, 0.0264, 0.412], ["H", "2i", 0.3089, 0.5433, 0.9208], ["H", "2i", 0.4181, 0.4869, 0.6242], ["B", "2i", 0.4839, 0.8215, 0.2083], ["O", "2i", 0.3134, 0.9801, 0.1869], ["N", "2i", 0.0565, 0.7424, 0.8542], ["F", "2i", 0.28, 0.6728, 0.1835], ["F", "2i", 0.3071, 0.1835, 0.8996], ["F", "2i", 0.3804, 0.1583, 0.6455]], "relaxed_in": "r²SCAN+rVV10", "starting_structure": "a measured one from the Crystallography Open Database"}, "ground_state": {"method": "r²SCAN+rVV10", "program": "dft", "energy_above_hull_meV_per_atom": 218, "magnetic_order": "none"}, "notes_on_the_results": {"notes": ["By Löwdin's projections, B's p orbital along the axis of Vzz holds 0.54 electrons, and the two across it 0.51 each on average. These counts move charge from anions to cations, so they compare only between sites with like neighbours, and to about 0.03 electron. In our tests an imbalance of under 0.2 electron followed the gradient poorly.", "Where the asymmetry is near 1, Vzz's sign and axis say little.", "The remaining notes are on the crystal's structure and ground state.", "Its volume ends 7% smaller than in the measured structure from which it began. The calculation leaves out thermal and zero-point expansion."]}, "run_times": {"this_property": ["r²SCAN+rVV10 single point with electric field gradients (32 atoms, 140 k-points): 12 s on 16 vCPUs (AMD EPYC).", "r²SCAN+rVV10 single point (32 atoms, 140 k-points): 21 s on 16 vCPUs (AMD EPYC).", "Together these used 8.8 vCPU-minutes."]}}